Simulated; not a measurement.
{"formula": "Ce3Nd5N8", "space_group": "R-3m", "property": "electric field gradients and quadrupole couplings", "method": {"name": "r²SCAN", "program": "our DFT code", "known_error": "In our tests on 74 crystals, none a known magnet or with a U, 83 quadrupole couplings lay typically 10% from the measured ones, but small ones can be far off, and in four salts with nearly degenerate d orbitals Fe's Mössbauer splittings were mostly 1.6 to 3 times too large."}, "notes": ["The gradients are for atoms at rest. Vzz is the tensor's principal value of largest size. A coupling is the size of eQVzz/h, for the isotope's tabulated quadrupole moment Q (Stone, IAEA, INDC(NDS)-0833, 2021). A site's number counts its element's sites in the structure's order.", "Spin–orbit coupling is left out, which can move the gradients at and beside Ce. In our tests it moved some heavy elements' by next to nothing, and Bi's in Bi₂Se₃ by over half.", "The gradients are those of the magnetic state, whose order, uneven filling of the orbitals or slight distortion can give a site a gradient or an asymmetry that the structure's symmetry forbids. Where it makes a site's atoms differ, the largest is given. An NQR line leaves out the hyperfine field of that order, which would split it.", "In our tests on five metals of lanthanides with 4f in the core, each relaxed in both codes, our DFT code's and VASP's gradients at atoms other than the lanthanide and Pt differed by up to a quarter, and small ones and their asymmetries by more.", "Any hyperfine field from the 4f moments of Nd is left out.", "The remaining notes are on the crystal's structure and ground state.", "Nd is calculated as trivalent, with its 4f electrons held in the core, so their moment and levels are left out. Its PAW file is pslibrary's, regenerated with an added f projector that was set by agreement with VASP.", "r²SCAN leaves the 4f electron of trivalent Ce at the Fermi level, which can make an insulator a metal. A partly filled 4f shell has several states in r²SCAN, and a calculation can end in one that is up to 0.1 eV per atom above the lowest.", "r²SCAN can give a metal moments that are too large, or that the real one lacks, and can choose the wrong order."], "caution": "Some of these results are doubtful; see the notes after them.", "values": {"sites": {"Ce": {"Vzz_1e21_V_per_m2": null}, "Nd1": {"Vzz_1e21_V_per_m2": null}, "Nd2": {"Vzz_1e21_V_per_m2": null}, "Nd3": {"Vzz_1e21_V_per_m2": null}, "N1": {"Vzz_1e21_V_per_m2": 0.12, "asymmetry": 0.0, "Vzz_axis": "along c", "isotope": "14N", "quadrupole_coupling_size_MHz": 0.06, "highest_NQR_line_MHz": 0.045}, "N2": {"Vzz_1e21_V_per_m2": 0.1, "asymmetry": 0.37, "Vzz_axis": "at 48° to its shortest bond (to Ce)", "isotope": "14N", "quadrupole_coupling_size_MHz": 0.047, "highest_NQR_line_MHz": 0.04}}}, "structure": {"cell": {"a": 7.237, "c": 17.736}, "sites": [["Ce", "9d", 0.5, 0, 0.5], ["Nd", "3a", 0, 0, 0], ["Nd", "3b", 0, 0, 0.5], ["Nd", "9e", 0.5, 0, 0], ["N", "6c", 0, 0, 0.2468], ["N", "18h", 0.1639, 0.8361, 0.086]], "relaxed_in": "r²SCAN", "starting_structure": "a calculated one from the Alexandria database"}, "ground_state": {"method": "r²SCAN", "program": "our DFT code", "energy_above_hull_meV_per_atom": 2, "magnetic_order_without_the_4f_moments_of_Nd": "antiferromagnetic", "kind_of_order_is_decided_in_this_method": false}, "notes_on_the_results": {"notes": ["In 10²¹ V/m², Vzz comes out as +3.97 (asymmetry 0.73) at Ce. That isn't given as a value, since the f shell may be partly filled, and this calculation can't be relied on for which of its orbitals are filled.", "In 10²¹ V/m², Vzz comes out as −3.76 (asymmetry 0.00) at Nd1, +3.59 (asymmetry 0.00) at Nd2 and −2.31 (asymmetry 0.89) at Nd3. That isn't given as a value, since the 4f electrons are frozen as a round shell, which leaves out their own gradient.", "At N1, a coarser mesh of k-points changes the gradient by 5%.", "At N2, a coarser mesh of k-points changes the gradient by 15%.", "By Löwdin's projections, N1's p orbital along the axis of Vzz holds 1.38 electrons, and the two across it 1.38 each on average; N2's p orbital along the axis of Vzz holds 1.38 electrons, and the two across it 1.39 each on average. These counts move charge from anions to cations, so they compare only between sites with like neighbours, and to about 0.03 electron. In our tests an imbalance of under 0.2 electron followed the gradient poorly.", "Where the asymmetry is near 1, Vzz's sign and axis say little.", "The remaining notes are on the crystal's structure and ground state.", "The magnetic order is undecided, since the lowest states are too close to rank with confidence."]}, "run_times": {"this_property": ["Our DFT code, r²SCAN single point with electric field gradients, 2 runs (32 atoms, spin-polarised): 28 s (108 k-points) and 32 s (196 k-points) on 16 vCPUs (AMD EPYC).", "Our DFT code, r²SCAN single point (32 atoms, 200 k-points, spin-polarised): 85 s on 16 vCPUs (Intel Xeon).", "Together these used 39 vCPU-minutes."]}}